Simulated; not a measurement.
{"formula": "MnS2", "space_group": "Pa-3", "property": "the elastic constants, and the bulk, shear and Young's moduli", "method": {"name": "small strains, starting from the crystal as relaxed in revTPSS", "program": "VASP 6.6.1", "run_in": "revTPSS", "as_run": ["VASP strained the relaxed crystal, in revTPSS."], "in_general": "The cell is strained slightly along each independent direction, its atoms are relaxed, and the elastic constants are read from the stresses, in the ground state's own method and magnetic order. The moduli are Hill's means for a dense polycrystal at 0 K. They say how a perfect crystal gives at first, and nothing of when it yields or breaks. Our DFT code, VASP or ABINIT gives the forces and stresses, and our own scripts fit the constants to them. Outside our DFT code they also relax the atoms, and they correct VASP's stress for its cutoff."}, "notes": ["VASP strained the relaxed crystal, in revTPSS."], "structure": {"cell": {"a": 5.987}, "sites": [["Mn", "4a", 0, 0, 0], ["S", "8c", 0.3983, 0.3983, 0.3983]], "relaxed_in": "revTPSS", "starting_structure": "a measured one from the Crystallography Open Database"}, "values": {"bulk_modulus_in_GPa": 57, "shear_modulus_in_GPa": 38, "Young's_modulus_in_GPa": 94}, "notes_on_the_results": {"notes": ["Elastic constants in GPa (atoms relaxed under strains of about 1%, averaged over magnetic domains): C₁₁ = 116, C₁₂ = 27.2, C₄₄ = 34.7.", "A polycrystal, by Hill's mean: bulk modulus 56.7 GPa, shear modulus 38.3 GPa, Young's modulus 93.7 GPa, Poisson's ratio 0.22."]}, "run_times": {"this_calculation": ["The learned potential PET-OMat, finite-difference Hessian to precondition DFT's relaxation, 7 runs (24 atoms): 14 to 17 s each on 4 vCPUs (AMD EPYC), summing to 1.8 min.", "VASP, revTPSS relaxation in a fixed cell for the elastic constants, 7 runs (24 atoms, 500 k-points, spin-polarised): from 91 min (2 steps) to 5.6 h (9 steps) on 32 vCPUs, summing to 23 h.", "Together these used 744 vCPU-hours."]}}